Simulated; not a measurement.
{"formula": "ThGeO4", "space_group": "I4_1/a", "property": "electric field gradients and quadrupole couplings", "method": {"name": "r²SCAN", "program": "dft", "known_error": "In our tests on 74 crystals, 83 quadrupole couplings of various elements lay typically 10% from the measured ones, and within 25% four times in five, though small ones can be far off."}, "notes": ["The gradients are for atoms at rest. Vzz is the tensor's principal value of largest size. A coupling is the size of eQVzz/h, for the isotope's tabulated quadrupole moment Q (Stone, IAEA, INDC(NDS)-0833, 2021).", "Spin–orbit coupling is left out, which can move the gradients at and beside Th. In our tests it moved some heavy elements' by next to nothing, and Bi's in Bi₂Se₃ by over half.", "We haven't compared a gradient at Th with measurement, so the known error doesn't cover it.", "The remaining notes are on the crystal's structure and ground state.", "The gap in r²SCAN is typically 20 to 30% too narrow, by our tests."], "structure": {"origin_choice": 2, "cell": {"a": 5.152, "c": 11.546}, "sites": [["Th", "4a", 0, 0.25, 0.125], ["Ge", "4b", 0, 0.25, 0.625], ["O", "16f", 0.1486, 0.0044, 0.2962]], "relaxed_in": "r²SCAN", "starting_structure": "a calculated one from the Materials Project"}, "values": {"sites": {"Th": {"Vzz_1e21_V_per_m2": -12.5, "asymmetry": 0.0, "isotope": "229Th", "quadrupole_coupling_size_MHz": 942, "highest_NQR_line_MHz": 282}, "Ge": {"Vzz_1e21_V_per_m2": 5.09, "asymmetry": 0.0, "isotope": "73Ge", "quadrupole_coupling_size_MHz": 24.1, "highest_NQR_line_MHz": 4.02}, "O": {"Vzz_1e21_V_per_m2": 9.48, "asymmetry": 0.25, "Vzz_axis": "towards a neighbouring Ge", "isotope": "17O", "quadrupole_coupling_size_MHz": 5.87, "highest_NQR_line_MHz": 1.74}}}, "ground_state": {"method": "r²SCAN", "program": "dft", "energy_above_hull_meV_per_atom": 0, "magnetic_order": "none"}, "notes_on_the_results": {"notes": ["By Löwdin's projections, O's p orbital along the axis of Vzz holds 1.52 electrons, and the two across it 1.74 each on average. These counts move charge from anions to cations, so they compare only between sites with like neighbours, and to about 0.03 electron. In our tests such counts followed large changes of a gradient, but not always those of about 10%."]}, "run_times": {"this_property": ["r²SCAN single point with electric field gradients (12 atoms, 245 k-points): 10 s on 4 vCPUs (AMD EPYC).", "r²SCAN single point (12 atoms, 245 k-points): 12 s on 4 vCPUs (AMD EPYC).", "Together these used 88 vCPU-seconds."]}}